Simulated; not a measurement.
{"formula": "CaTa2O6", "space_group": "Fm-3m", "property": "electric field gradients and quadrupole couplings", "method": {"name": "r²SCAN", "program": "dft", "known_error": "In our tests on 74 crystals, 83 quadrupole couplings of various elements lay typically 10% from the measured ones, and within 25% four times in five, though small ones can be far off."}, "notes": ["The gradients are for atoms at rest. Vzz is the tensor's principal value of largest size. A coupling is the size of eQVzz/h, for the isotope's tabulated quadrupole moment Q (Stone, IAEA, INDC(NDS)-0833, 2021).", "Spin–orbit coupling is left out, which can move the gradients at and beside Ta. In our tests it moved some heavy elements' by next to nothing, and Bi's in Bi₂Se₃ by over half.", "The remaining notes are on the crystal's structure and ground state.", "The gap in r²SCAN is typically 20 to 30% too narrow, by our tests.", "With spin–orbit coupling a gap in r²SCAN is usually too narrow, so it needn't be nearer the real one than the gap without."], "values": {"sites": {"Ca": {"Vzz_1e21_V_per_m2": 0.0}, "Ta": {"Vzz_1e21_V_per_m2": 0.0}, "O": {"Vzz_1e21_V_per_m2": -3.43, "asymmetry": 0.33, "Vzz_axis": "along ⟨110⟩", "isotope": "17O", "quadrupole_coupling_size_MHz": 2.12, "highest_NQR_line_MHz": 0.624}}}, "structure": {"cell": {"a": 7.864}, "sites": [["Ca", "4a", 0, 0, 0], ["Ta", "8c", 0.25, 0.25, 0.25], ["O", "24d", 0, 0.25, 0.25]], "relaxed_in": "r²SCAN", "starting_structure": "a calculated one from the Materials Project"}, "ground_state": {"method": "r²SCAN", "program": "dft", "energy_above_hull_meV_per_atom": 119, "magnetic_order": "none"}, "notes_on_the_results": {"notes": ["By Löwdin's projections, O's p orbital along the axis of Vzz holds 1.71 electrons, and the two across it 1.64 each on average. These counts move charge from anions to cations, so they compare only between sites with like neighbours, and to about 0.03 electron. In our tests an imbalance of under 0.2 electron followed the gradient poorly.", "The remaining notes are on the crystal's structure and ground state.", "The crystal lies 119 meV per atom above another structure of this formula, a measured one (COD 9012587) in space group Pnma."]}, "run_times": {"this_property": ["r²SCAN single point with electric field gradients (9 atoms, 7×7×7 k-mesh): 6 s on 4 vCPUs (Intel Xeon).", "r²SCAN single point (9 atoms, 7×7×7 k-mesh): 8 s on 4 vCPUs (Intel Xeon).", "Together these used 56 vCPU-seconds."]}}